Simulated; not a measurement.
{"property": "core-level binding energies and their shifts (XPS)", "surface": "Si(100)-(2×1), with one OH and one H on each dimer, and every OH on the same side of the row", "species": "What this step leaves on the surface.", "step": "Later ligand exchange, on Si(100)-(2×1), with one OH and one H on each dimer, and every OH on the same side of the row: first Si₂Cl₆ binds at O–H and loses Cl as HCl; and in this step the grafted group loses Cl as HCl to another O–H", "equation": "O–H* + O–Si(SiCl₃)Cl₂* → (O)₂Si(SiCl₃)Cl* + HCl", "notation": "A star marks what is bound to the surface. The atoms before a grafted atom count the surface's hydrogens that its ligands have taken, and it may be bonded to more. SiCl₃ is trichlorosilyl.", "molecules": ["Si₂Cl₆, hexachlorodisilane (HCDS)", "HCl, hydrogen chloride"], "structure_from": "r²SCAN+rVV10 in our DFT code relaxed it, after a search with a learned potential. In that functional the step's energy is +0.48 eV, where a negative one is downhill. That doesn't show that the step occurs, and the product may have lower forms.", "series": ["Core levels after a step on several surfaces: first Si₂Cl₆ binds at X–H and loses Cl as HCl; and in this step the grafted group loses Cl as HCl to another X–H, changing the surface", "Core levels after a step on Si(100)-(2×1), with one OH and one H on each dimer, and every OH on the same side of the row: first a precursor of Si binds at O–H and loses Cl as HCl; and in this step the grafted group loses Cl as HCl to another O–H, changing the rest of the precursor", "Core levels after a step on Si(100)-(2×1), with one OH and one H on each dimer, and every OH on the same side of the row: Si₂Cl₆ loses one Cl after another, the first as it arrives from the gas, changing the number of ligands already lost"], "slab": "The slab was cut from the bulk crystal, with 7 atomic layers and an H-capped back. The lowest 2 layers and their H are held. The best arrangements from annealing with the learned potential PET-MAD-S were at most 0.01 eV lower in DFT. Here its cell has 58 Si, 4 O, 22 H and 4 Cl in all, on 1.18 nm², which makes 0.85 of the added species per nm². The clean face is metastable, as a rearranged form of a slab of 84 atoms lies about 0.8 eV lower in r²SCAN+rVV10.", "definition": "A binding energy is the energy that takes one electron out of that atom's core shell, with the other electrons relaxed and the nuclei held, as in the main line of an X-ray photoelectron spectrum (XPS). It counts from the clean face's vacuum level, with the substrate's own lines held where they are on the clean face, as spectra are aligned in practice. A measured spectrum counts from the sample's Fermi level, and so lies several eV lower, so it's the distances between the lines here, the substrate's included, that compare with one. A shift is this line less the other, so that a positive one is a higher binding energy. Its initial-state part is the change in the depth of the shell's Kohn–Sham level without a hole, and its final-state part is the rest, which is negative where the hole is better screened. Satellites, multiplets and vibrations are left out.", "method": "Plane-wave PAW DFT in VASP 6.6.1, in r²SCAN, HSE06 and PBEsol, all on that one structure, with a cutoff of 450 eV, real-space projectors, Gaussian smearing of 0.05 eV, a shifted 2×2 mesh, and the Coulomb kernel cut off across the vacuum. The PAW files are Si_GW, O, H and Cl_GW. Each energy is the difference of two self-consistent total energies, with and without the hole (ΔSCF). The hole is spherical and has no spin, and the rest of the core is frozen. The runs have no spin. The electron leaves the slab. Our own classical correction turns the thin slab, with a hole in every cell, into a thick solid with one hole. It treats the hole as a charge in a layered dielectric (after Komsa and Pasquarello, Phys. Rev. Lett. 110, 095505, 2013), whose permittivity is the slab's own answer to a field in r²SCAN. With a hole the bands' fillings are held, with few or no empty bands, so VASP's warnings of too few bands and of their order are expected. The energy is minimised until a step gains under 3 meV, or for at most 16 steps (twice, if those still gain over 30), in PBEsol from the ground state's orbitals, and then in each other functional from the last one's. That aims at the state which grows out of the ground state, though where the hole pulls an empty level down, electrons can drift into it. HSE06 took one point of that mesh, plus r²SCAN's change from there to the whole mesh. Charges are Bader's, from critic2, and count the hole's own. They're only a rough guide to a shift, since a hole makes its atom's basin swell, and the border between two atoms of one element moves easily. So a species' gain of Bader electrons overstates what the hole draws from the slab, most of all where its atom is bonded to the surface. A bond here is a distance within about 0.4 Å of the sum of two covalent radii. For H that is 0.3 Å, so a line's fragment may be named without an H that bridges to the surface.", "scale": "The calculation gives only differences, so each functional is made to match one measured line of each element, which no shift depends on: Si 2p3/2 at 107.1 eV in SiH4 gas (our estimate from the 107.3 eV that Ozaki et al., 2016 give for Si 2p, which we take for the doublet's centre); Cl 2p3/2 at 207.39 eV in HCl gas (as given by Beach, 1985); O 1s at 539.9 eV in H2O gas (as given by Ozaki et al., 2016).", "known_errors": "Our lab check was on bare and ended faces of Si, Ge, diamond and SiC, small organic molecules on Si and Ge, and bare III–V faces. r²SCAN missed 31 measured shifts between two lines of one element in one sample by 0.12 eV on average, or 25% of their mean size (HSE06 by 0.12 eV and PBEsol by 0.14 eV), and by 0.6 at most, and had the right sign in 24 of the 25 of 0.2 eV or more. It missed 6 distances between lines of unlike elements by 0.17 eV on average, or 0.06% (HSE06 by 0.16 eV and PBEsol by 0.24 eV), and by 0.3 at most. In a change of those from one species or surface to another it missed by 0.23 eV, or 25% of the changes' mean size. That met our own marks. It had no case like this one, with such a species on this sort of substrate, so these values' errors may be larger. On the molecules by which we chose the PAW files, r²SCAN's shifts differed on average from those of all-electron PySCF, whose whole core relaxes, by 0.18 eV for Si (7%; 6 molecules; 0.11 eV in the final-state part alone), 0.09 eV for Cl (3%; 7 molecules; 0.03 eV in the final-state part alone) and 0.03 eV for O (2%; 8 molecules; 0.05 eV in the final-state part alone). In tests on a few insulators and semiconductors, a line moved by 0.03 eV on average and 0.16 at most with the holes twice as far apart, at the same coverage (21 holes, in PBEsol); by 0.03 eV on average and 0.10 at most with a thicker slab (9 holes, in PBEsol); by 0.01 eV on average and 0.08 at most with a finer k-mesh (15 holes, in PBEsol); by 0.03 eV on average and 0.13 at most with a cutoff of 600 eV and exact projectors (9 holes, in r²SCAN). No shift of a surface species from a free molecule was checked against measurements, and such a one also has the error of the face's vacuum level. The lines are for this coverage, and include the field of the species in the other cells. In three PBEsol tests outside metals, a quarter of the coverage moved a line by 0.14 to 0.37 eV, or 14 to 27% of the species' change to the vacuum level. A line also depends on its structure: bonds 0.02 Å shorter moved one molecule's Hf 4f by 0.22 eV.", "substrate": {"about": "Its own lines are of a hole on one atom near the clean slab's middle, which is only 6 Å under its outermost atoms, moved by their initial-state shifts to the mean of that element's atoms there.", "binding_energy_eV": {"Si 2p3/2": {"r²SCAN": 103.57, "HSE06": 103.68, "PBEsol": 103.71}}, "standard_deviation_of_those_atoms'_levels_in_r²SCAN_eV": {"Si": 0.15}, "electronic_permittivity_in_the_slab's_middle_in_r²SCAN": 11.3, "change_of_the_vacuum_level_from_the_clean_face's_in_r²SCAN_eV": 0.59}, "lines": [{"line": "Si 2p3/2", "atom": "Si1", "which_is": "Si in Cl4Si2, bonded to Cl and Si, and to 2 O of the surface", "atoms_like_it_with_itself": 1, "bond_lengths_ang": {"Cl": [2.05], "Si": [2.33], "surface O": [1.63, 1.63]}, "height_over_the_clean_face's_outermost_heavy_atom_ang": 0.8, "binding_energy_eV": {"r²SCAN": 106.82, "HSE06": 106.91, "PBEsol": 106.66}, "shifts": [{"from": "the substrate's own line", "eV": {"r²SCAN": 3.25, "HSE06": 3.23, "PBEsol": 2.95}, "initial-state_part_in_r²SCAN_eV": 1.79, "final-state_part_in_r²SCAN_eV": 1.46}, {"from": "free Si2Cl6's Si bonded to 3 Cl and Si", "eV": {"r²SCAN": -2.36, "HSE06": -2.38, "PBEsol": -2.4}, "initial-state_part_in_r²SCAN_eV": -1.23, "final-state_part_in_r²SCAN_eV": -1.13}], "in_r²SCAN": {"bader_charge_without_and_with_the_hole_e": [2.48, 1.93], "species'_gain_of_bader_electrons_with_the_hole": 0.42, "correction_for_the_hole's_images_already_included_eV": 3.06}}, {"line": "Cl 2p3/2", "atom": "Cl2", "which_is": "Cl in Cl4Si2, bonded to Si", "atoms_like_it_with_itself": 4, "bond_lengths_ang": {"Si": [2.04]}, "height_over_the_clean_face's_outermost_heavy_atom_ang": 4.0, "binding_energy_eV": {"r²SCAN": 204.82, "HSE06": 204.84, "PBEsol": 204.76}, "shifts": [{"from": "free Si2Cl6's Cl bonded to Si", "eV": {"r²SCAN": -1.63, "HSE06": -1.62, "PBEsol": -1.66}, "initial-state_part_in_r²SCAN_eV": -0.73, "final-state_part_in_r²SCAN_eV": -0.9}], "in_r²SCAN": {"bader_charge_without_and_with_the_hole_e": [-0.73, 0.03], "species'_gain_of_bader_electrons_with_the_hole": 0.11, "range_of_the_like_atoms'_initial-state_shifts_from_this_one_eV": [-0.16, 0.05], "correction_for_the_hole's_images_already_included_eV": 3.51}}, {"line": "Si 2p3/2", "atom": "Si3", "which_is": "Si in Cl4Si2, bonded to 3 Cl and Si", "atoms_like_it_with_itself": 1, "bond_lengths_ang": {"Cl": [2.04, 2.04, 2.05], "Si": [2.33]}, "height_over_the_clean_face's_outermost_heavy_atom_ang": 2.8, "binding_energy_eV": {"r²SCAN": 107.41, "HSE06": 107.53, "PBEsol": 107.26}, "shifts": [{"from": "the substrate's own line", "eV": {"r²SCAN": 3.84, "HSE06": 3.85, "PBEsol": 3.55}, "initial-state_part_in_r²SCAN_eV": 2.24, "final-state_part_in_r²SCAN_eV": 1.6}, {"from": "free Si2Cl6's Si bonded to 3 Cl and Si", "eV": {"r²SCAN": -1.78, "HSE06": -1.76, "PBEsol": -1.79}, "initial-state_part_in_r²SCAN_eV": -0.78, "final-state_part_in_r²SCAN_eV": -1.0}], "in_r²SCAN": {"bader_charge_without_and_with_the_hole_e": [2.06, 1.35], "species'_gain_of_bader_electrons_with_the_hole": 0.14, "correction_for_the_hole's_images_already_included_eV": 3.38}}, {"line": "O 1s", "atom": "O4", "which_is": "surface O bonded to Si, and to Si of the species", "atoms_like_it_with_itself": 2, "bond_lengths_ang": {"Si": [1.67], "species Si": [1.63]}, "height_over_the_clean_face's_outermost_heavy_atom_ang": 0.0, "binding_energy_eV": {"r²SCAN": 536.16, "HSE06": 536.13, "PBEsol": 536.15}, "in_r²SCAN": {"bader_charge_without_and_with_the_hole_e": [-1.63, -0.95], "correction_for_the_hole's_images_already_included_eV": 2.85}}], "agreement_of_the_functionals": {"shifts_whose_sign_they_agree_on": 5, "shifts_whose_sign_they_disagree_on": 0, "their_mean_span": "0.14 eV, or 5% of the shifts' mean size"}, "clean_face's_top_atoms'_binding_energies_in_r²SCAN_eV": ["O bonded to H and Si, 0.0 Å deep: 536.60", "Si bonded to O and 3 Si, 1.5 Å deep: 104.55", "Si bonded to H and 3 Si, 1.5 Å deep: 103.77", "Si bonded to 4 Si, 2.8 Å deep: 103.48"], "structure": {"about": "In Å, with z along the outward normal. The atoms with lines are numbered, and the rest of the species and the slab's nearest atoms follow.", "cell_ang": [[10.872, 0.0, 0.0], [0.0, 10.872, 0.0], [0.0, 0.0, 25.0]], "atoms": ["Si1 0.00 0.00 0.00", "Cl2 1.58 0.58 3.18", "Si3 0.81 -0.88 1.99", "O4 1.21 0.73 -0.81", "Cl -0.70 -1.83 2.98", "Cl 2.28 -2.25 1.60", "Cl -1.41 1.41 0.47", "O -0.74 -1.20 -0.82", "Si 1.91 0.65 -2.33", "H -4.13 1.40 -0.89", "Si -0.63 -1.89 -2.34", "H -1.38 4.16 -0.89", "H 1.36 -4.01 -0.92", "H 4.04 -1.34 -0.92", "Si 0.22 -0.19 -3.72", "Si 3.69 -0.97 -2.32", "Si 2.86 2.55 -3.41"]}, "run_times": ["the ground state of a slab in VASP, in PBEsol and then r²SCAN, with its answer to a field (88 atoms): 551 s on 16 vCPUs (AMD EPYC).", "the ground state of a slab in VASP, in PBEsol and then r²SCAN and then HSE06 (88 atoms): 636 s on 16 vCPUs (Intel Xeon).", "a core hole of a slab in VASP, in PBEsol and then r²SCAN, 4 runs (88 atoms): 272 to 358 s each on 16 vCPUs (AMD EPYC).", "a core hole of a slab in VASP, in PBEsol and then r²SCAN and then HSE06, 4 runs (88 atoms): 384 to 501 s each on 16 vCPUs (AMD EPYC)."]}